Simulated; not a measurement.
{"material": "amorphous SiO₂/largely crystalline HfO₂ with an oxide layer of 50% Al and 50% Mg", "family": "dipole layers between amorphous silica and largely crystalline hafnia", "design": {"dopant": "Al", "codopant": "Mg", "share": 50}, "added_cations_1e14_per_cm2": {"Al": 3.63, "Mg": 3.63}, "method": "Learned potentials made this structure. NEP89 quenched the two films, and PET-MAD relaxed them, and then, with every mass set to 25 u, melted the middle of the stack at 5000 K, held it at 3200 K for 4.5 ps, cooled it to 1400 K in 9 ps and then to 100 K, and relaxed it. r²SCAN at 500 eV (PAW, Γ point, dipole correction) then relaxed it for up to 12 steps, towards 0.12 eV/Å. Atoms tagged 0 stayed where the potentials put them, and those tagged 2 moved as one body. The undoped stacks' and crystalline oxides' values were calculated beforehand in the DFT code, with the same PAW files. A threshold shift is the vacuum step of a blank, which is the same stack with a layer of HfO₂, less this stack's.", "check_against_measurements": "This method missed its check: for six elements, differences between mean shifts were 0.32 V off, where 0.25 was allowed and predicting no change gives 0.44. That supports a large change's direction, and not its size. The other quantities are unchecked. Measured with Al alone, in other stacks: +40 mV for each 10¹⁴/cm² (Suarez-Segovia et al., IEEE Electron Device Letters), and +0.12 V for 0.56 nm of its oxide (Zheng et al., IEEE Transactions on Electron Devices, 2022).", "limits": "There is no silicon channel, gate metal or fixed charge, and the layer was put at the interface by hand. The potentials have no explicit long-range electrostatics. PET-MAD's energies favour large dipoles more than r²SCAN's do, so it probably exaggerates differences between layers. The slab's free faces can set its gap. The melt's height is fixed by an assumed volume for each oxide, which the added thickness mostly repeats.", "note": "This is one small glass. Its step scatters from glass to glass by 0.6 to 1.2 V, depending on the layer, so only the mean of many is a prediction. A state's shares are as the DFT code divides it among the atoms, and another division would give other shares.", "zero_of_the_shifts": "The blank only adds HfO₂ to HfO₂, which should shift nothing, yet its vacuum step lies 0.26 ± 0.05 V from that of the stack with no layer, for an unknown cause. So the zero of these shifts is unsure by about that much, and those from the blank were mostly more negative than the measured ones.", "threshold_shift_of_all_cells_V": {"mean": -0.264, "standard_error": 0.083, "cells": 128, "mean_from_the_stack_with_no_layer": 0.0}, "r2SCAN": {"vacuum_step_hafnia_less_silica_eV": -0.032, "slab_gap_eV": 3.986, "highest_filled_state_shares": {"O": 0.96, "Si": 0.0, "Hf": 0.04, "Mg": 0.0, "Al": 0.0}, "lowest_empty_state_shares": {"O": 0.66, "Si": 0.23, "Hf": 0.01, "Mg": 0.06, "Al": 0.03}, "threshold_shift_V": -0.852, "largest_force_left_eV_per_angstrom": 0.038, "dopants": {"Al": {"effective_coordination_number": 4.01, "oxygen_bond_angstrom": 1.787, "share_of_its_oxygens_on_Si": 0.47, "share_of_its_oxygens_on_Hf": 0.47}, "Mg": {"effective_coordination_number": 4.17, "oxygen_bond_angstrom": 2.011, "share_of_its_oxygens_on_Si": 0.69, "share_of_its_oxygens_on_Hf": 0.25}}, "Si_O_Si_bridges": 41, "oxygens_on_one_Si": 14, "O_O_bonds": 0}, "structure_from_the_learned_potentials": {"cell_angstrom": [10.5, 10.5, 28.0], "elements": "O Si O O O O Si O O O Si O O Si O O Si Si Si O O Si O O O Si Si O Si O O O Si O O Si Si O O Si O Si O Si O O O O Si Si O O Si O O Si O O Si O O O O O O O Si O O O Si O O O Hf O O O O O Hf O O Hf O O Hf O O O Hf O O O Hf O O O Hf O Hf O O O O O O O O O O O Hf O O Hf Hf Hf O O Hf O O Hf Hf Hf Hf Hf Hf Hf O O O Hf Hf Hf O O O O O O Hf O Mg Al Al O O Mg Al O Mg O O O O Al O Mg O O", "tags": "010010001011001101110100101100110100100110001000000100100001011101101111112212221112112212212112212111222112122222112122222121222111111121111212111111111111111111", "positions_angstrom": [[7.891, 5.193, 6.28], [9.392, 1.832, 10.339], [6.822, 0.282, 8.009], [1.609, 0.13, 7.96], [1.875, 2.073, 10.141], [0.536, 1.276, 5.838], [8.693, 3.921, 6.944], [8.406, 7.182, 7.981], [7.522, 5.951, 17.594], [0.491, 7.145, 7.873], [8.81, 4.68, 10.067], [7.78, 1.826, 9.86], [2.058, 3.404, 5.33], [9.74, 7.282, 8.92], [9.61, 6.117, 10.087], [7.028, 8.896, 9.906], [4.563, 2.6, 8.218], [0.635, 9.482, 14.977], [2.395, 8.027, 11.446], [7.28, 4.717, 10.548], [5.439, 8.671, 7.713], [10.044, 9.408, 11.133], [3.94, 5.146, 5.191], [1.858, 6.798, 5.6], [2.389, 4.755, 9.404], [4.308, 0.776, 5.89], [7.647, 3.575, 13.595], [1.011, 8.914, 11.618], [6.03, 9.64, 8.863], [7.02, 7.79, 5.807], [6.268, 10.06, 12.045], [4.488, 1.126, 12.244], [7.302, 1.797, 8.276], [9.873, 8.74, 9.646], [4.41, 7.724, 5.445], [0.564, 7.515, 6.277], [7.21, 8.745, 11.542], [9.622, 7.086, 5.649], [4.414, 2.258, 5.141], [2.736, 3.492, 10.374], [9.811, 0.548, 11.223], [1.221, 1.483, 8.762], [6.127, 2.892, 8.316], [3.434, 6.524, 5.927], [4.699, 5.877, 9.876], [3.928, 3.719, 7.264], [5.436, 10.142, 5.532], [4.317, 1.161, 7.481], [8.194, 6.815, 6.4], [3.628, 3.622, 5.675], [8.135, 2.38, 6.992], [7.451, 9.085, 17.355], [0.884, 2.815, 6.259], [3.536, 6.479, 7.537], [10.111, 1.479, 8.937], [1.424, 10.497, 6.338], [8.848, 4.271, 8.504], [2.868, 0.084, 5.602], [5.616, 8.594, 6.096], [9.578, 3.381, 10.825], [0.703, 9.109, 6.019], [6.576, 7.467, 12.14], [2.833, 3.975, 11.883], [4.909, 10.374, 9.809], [10.112, 3.799, 6.17], [4.225, 2.868, 9.809], [3.318, 6.129, 9.153], [1.507, 2.741, 7.775], [3.625, 9.087, 11.696], [8.767, 8.879, 11.995], [4.662, 10.264, 11.419], [2.512, 7.352, 9.971], [8.431, 3.535, 16.954], [0.042, 10.148, 16.376], [10.1, 0.64, 21.33], [8.352, 10.024, 21.043], [8.411, 0.962, 16.892], [6.6, 9.702, 22.854], [8.351, 7.301, 20.851], [8.347, 2.051, 20.843], [9.394, 5.194, 17.61], [2.352, 5.201, 14.577], [10.154, 3.338, 18.691], [4.849, 8.555, 22.432], [10.492, 5.764, 19.207], [6.588, 0.672, 14.654], [1.348, 8.556, 22.435], [1.348, 4.778, 21.045], [6.676, 0.879, 19.114], [4.849, 10.025, 21.04], [8.348, 3.302, 22.429], [4.613, 7.467, 17.772], [8.35, 4.776, 21.043], [4.971, 5.453, 13.033], [6.377, 7.514, 16.668], [3.1, 2.009, 22.799], [3.104, 7.261, 22.808], [7.964, 5.13, 13.23], [6.599, 5.89, 21.334], [2.248, 9.235, 15.244], [9.773, 1.51, 15.282], [5.277, 9.047, 15.869], [4.847, 4.777, 21.044], [6.596, 7.262, 22.802], [6.598, 2.01, 22.797], [0.071, 8.006, 14.562], [10.207, 5.45, 15.775], [4.845, 7.302, 20.848], [1.888, 4.452, 17.207], [4.847, 2.051, 20.843], [10.095, 2.008, 22.802], [1.348, 10.026, 21.042], [3.098, 0.64, 21.328], [1.346, 7.304, 20.853], [4.64, 4.133, 17.924], [8.347, 2.197, 18.672], [8.35, 8.554, 22.434], [1.352, 7.403, 18.705], [3.098, 9.702, 22.855], [1.345, 2.053, 20.845], [4.848, 3.302, 22.429], [10.101, 9.701, 22.858], [10.096, 7.259, 22.811], [9.308, 9.715, 17.88], [10.098, 5.892, 21.337], [1.573, 3.731, 19.086], [1.347, 3.304, 22.431], [6.601, 0.639, 21.327], [3.098, 5.892, 21.336], [6.315, 0.248, 16.554], [2.215, 7.138, 16.788], [2.304, 9.112, 18.599], [6.774, 3.451, 18.931], [3.633, 5.706, 17.279], [6.455, 4.14, 16.923], [4.961, 2.165, 18.673], [6.598, 4.45, 22.857], [2.757, 5.753, 19.194], [5.874, 2.212, 16.792], [9.773, 0.59, 19.2], [10.081, 7.918, 17.989], [10.098, 4.449, 22.859], [3.478, 9.112, 16.998], [3.097, 4.45, 22.859], [9.121, 6.591, 14.382], [3.214, 5.279, 12.998], [6.258, 5.692, 14.233], [5.264, 5.753, 15.914], [2.477, 6.928, 12.654], [6.194, 3.1, 10.643], [6.049, 1.117, 13.122], [4.454, 0.298, 17.601], [5.916, 5.964, 11.289], [2.966, 2.348, 18.968], [6.616, 3.95, 14.825], [7.281, 6.989, 14.944], [0.716, 2.712, 15.511], [1.158, 4.365, 15.601], [0.118, 0.184, 14.022], [1.873, 7.186, 14.739], [6.724, 2.666, 12.512], [8.859, 2.617, 13.947]]}, "structure_after_r2SCAN": {"cell_angstrom": [10.5, 10.5, 28.0], "elements": "O Si O O O O Si O O O Si O O Si O O Si Si Si O O Si O O O Si Si O Si O O O Si O O Si Si O O Si O Si O Si O O O O Si Si O O Si O O Si O O Si O O O O O O O Si O O O Si O O O Hf O O O O O Hf O O Hf O O Hf O O O Hf O O O Hf O O O Hf O Hf O O O O O O O O O O O Hf O O Hf Hf Hf O O Hf O O Hf Hf Hf Hf Hf Hf Hf O O O Hf Hf Hf O O O O O O Hf O Mg Al Al O O Mg Al O Mg O O O O Al O Mg O O", "tags": "010010001011001101110100101100110100100110001000000100100001011101101111112212221112112212212112212111222112122222112122222121222111111121111212111111111111111111", "positions_angstrom": [[7.891, 5.193, 6.28], [9.404, 1.829, 10.325], [6.822, 0.282, 8.009], [1.609, 0.13, 7.96], [1.873, 2.033, 10.138], [0.536, 1.276, 5.838], [8.693, 3.921, 6.944], [8.406, 7.182, 7.981], [7.408, 5.695, 17.477], [0.491, 7.145, 7.873], [8.812, 4.674, 10.066], [7.794, 1.821, 9.848], [2.058, 3.404, 5.33], [9.74, 7.282, 8.92], [9.618, 6.109, 10.08], [7.037, 8.882, 9.872], [4.563, 2.6, 8.218], [0.5, 9.26, 14.83], [2.371, 7.928, 11.438], [7.277, 4.696, 10.515], [5.439, 8.671, 7.713], [10.06, 9.399, 11.133], [3.94, 5.146, 5.191], [1.858, 6.798, 5.6], [2.374, 4.706, 9.38], [4.308, 0.776, 5.89], [7.593, 3.416, 13.507], [1.015, 8.848, 11.599], [6.03, 9.64, 8.863], [7.02, 7.79, 5.807], [6.232, 9.982, 12.006], [4.402, 0.987, 12.272], [7.302, 1.797, 8.276], [9.878, 8.736, 9.636], [4.41, 7.724, 5.445], [0.564, 7.515, 6.277], [7.216, 8.711, 11.507], [9.622, 7.086, 5.649], [4.414, 2.258, 5.141], [2.725, 3.448, 10.356], [9.864, 0.543, 11.179], [1.221, 1.483, 8.762], [6.127, 2.892, 8.316], [3.434, 6.524, 5.927], [4.692, 5.789, 9.837], [3.928, 3.719, 7.264], [5.436, 10.142, 5.532], [4.317, 1.161, 7.481], [8.194, 6.815, 6.4], [3.628, 3.622, 5.675], [8.135, 2.38, 6.992], [7.318, 8.838, 17.287], [0.884, 2.815, 6.259], [3.536, 6.479, 7.537], [10.109, 1.498, 8.908], [1.424, 10.497, 6.338], [8.848, 4.271, 8.504], [2.868, 0.084, 5.602], [5.616, 8.594, 6.096], [9.592, 3.378, 10.81], [0.703, 9.109, 6.019], [6.642, 7.396, 12.077], [2.79, 3.886, 11.865], [4.881, 10.33, 9.803], [10.112, 3.799, 6.17], [4.215, 2.831, 9.8], [3.307, 6.077, 9.138], [1.507, 2.741, 7.775], [3.64, 8.937, 11.66], [8.757, 8.907, 11.961], [4.625, 10.162, 11.412], [2.491, 7.281, 9.949], [8.287, 3.269, 16.812], [-0.109, 9.899, 16.221], [9.95, 0.364, 21.188], [8.202, 9.747, 20.901], [8.293, 0.706, 16.782], [6.45, 9.425, 22.712], [8.201, 7.024, 20.708], [8.197, 1.774, 20.701], [9.262, 4.914, 17.474], [2.264, 4.993, 14.509], [9.993, 3.08, 18.565], [4.699, 8.278, 22.29], [10.372, 5.488, 19.05], [6.574, 0.493, 14.586], [1.198, 8.28, 22.293], [1.198, 4.501, 20.903], [6.529, 0.619, 18.933], [4.699, 9.748, 20.898], [8.198, 3.025, 22.287], [4.459, 7.22, 17.645], [8.2, 4.499, 20.901], [4.922, 5.364, 12.949], [6.244, 7.284, 16.611], [2.95, 1.732, 22.657], [2.954, 6.984, 22.666], [7.917, 4.966, 13.164], [6.449, 5.613, 21.192], [2.106, 9.003, 15.108], [9.615, 1.266, 15.161], [5.168, 8.822, 15.768], [4.697, 4.5, 20.902], [6.446, 6.985, 22.66], [6.448, 1.733, 22.655], [-0.067, 7.782, 14.418], [10.093, 5.191, 15.641], [4.695, 7.025, 20.706], [1.751, 4.178, 17.074], [4.697, 1.774, 20.701], [9.946, 1.731, 22.66], [1.198, 9.749, 20.9], [2.949, 0.364, 21.186], [1.196, 7.027, 20.711], [4.493, 3.886, 17.789], [8.202, 1.937, 18.557], [8.2, 8.277, 22.292], [1.217, 7.16, 18.586], [2.948, 9.426, 22.713], [1.196, 1.776, 20.703], [4.698, 3.025, 22.287], [9.951, 9.424, 22.716], [9.946, 6.982, 22.669], [9.181, 9.468, 17.753], [9.948, 5.615, 21.195], [1.402, 3.477, 18.965], [1.197, 3.027, 22.289], [6.451, 0.362, 21.185], [2.948, 5.615, 21.194], [6.194, 0.014, 16.482], [2.073, 6.897, 16.669], [2.177, 8.865, 18.472], [6.63, 3.203, 18.804], [3.479, 5.448, 17.152], [6.316, 3.893, 16.818], [4.792, 1.93, 18.545], [6.448, 4.173, 22.715], [2.611, 5.499, 19.05], [5.723, 1.976, 16.664], [9.643, 0.331, 19.07], [9.956, 7.679, 17.863], [9.948, 4.172, 22.717], [3.348, 8.877, 16.882], [2.947, 4.173, 22.717], [9.001, 6.374, 14.312], [3.169, 5.173, 12.972], [6.159, 5.498, 14.202], [5.138, 5.52, 15.803], [2.419, 6.8, 12.616], [6.178, 3.102, 10.605], [5.986, 1.011, 13.099], [4.303, 0.063, 17.48], [5.9, 5.93, 11.256], [2.816, 2.123, 18.843], [6.531, 3.753, 14.714], [7.174, 6.787, 14.891], [0.574, 2.448, 15.383], [1.039, 4.1, 15.474], [-0.025, -0.044, 13.873], [1.71, 6.959, 14.684], [6.645, 2.541, 12.423], [8.785, 2.42, 13.801]]}, "run_times": ["melt and quench of 2 cells with the learned potential PET-MAD, 64 runs (162 atoms): 2,383 to 5,736 s each on 4 vCPUs (AMD EPYC, Intel Xeon).", "r²SCAN relaxation, 128 runs (162 atoms): 90 to 1,083 s each on 16 vCPUs (AMD EPYC, Intel Xeon).", "HSE06 single point, 4 runs (162 atoms): 473 to 665 s each on 16 vCPUs (AMD EPYC, Intel Xeon)."]}